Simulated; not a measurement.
{"material": "amorphous Sb₂₇As₁₈Se₅₅", "family": "infrared chalcogenide glasses", "design": {"base": "Se", "second": "Sb", "second_percent": 27, "third": "As", "third_percent": 18, "fourth": null, "fourth_percent": 0}, "nominal_atomic_percent": {"As": 18.0, "Sb": 27.0, "Se": 55.0}, "method": "One cell of this glass, which learned potentials quenched from the melt and DFT then relaxed. One cell's values scatter about the glass's. The melts were cooled under a load, which was chosen to bring six trial glasses near their measured densities. So fast a quench leaves more disorder than a real glass has, and the composition may really crystallise or unmix. The cells were relaxed in r²SCAN+rVV10 at one k-point, without spin, first by VASP and then more tightly by our DFT code, which moved this cell's atoms by up to 0.57 Å. The density, the neighbours, the spectrum and HSE06's levels are our DFT code's, of the cells as it left them. The moduli, the formation energy and any dielectric constant are VASP's, of the cells as VASP had left them. A cell counts as relaxed if no force is over 0.15 eV/Å. A learned potential proposes how the ions follow a strain or a field, and directions in which it slides are pinned. That can leave one cell's modulus a fifth too high. The moduli are Voigt's averages, an upper bound. Neighbours are counted within 0.4 Å of the sum of their covalent radii but not across four-membered rings, and their means are over the atoms. The mean bond length averages each kind of bond's median. The formation energy is from the elements' crystals and molecules, whose runs had their own cutoff and k-meshes, with no correction. The electrons' responses are plain r²SCAN's. The spectrum is our DFT code's, of independent electrons on a 2×2×2 mesh, with the empty bands raised by HSE06's shift. Tauc's line is fitted where α is 100,000 to 400,000 per cm. The index is at 1550 nm, from that spectrum alone. The index leaves out the defects' absorption, below the Tauc gap or under 0.25 eV in r²SCAN. From that cut up to the foot of the range of Tauc's fit, or to 0.2 eV above the cut if that is higher, ε₂ is capped by a curve of Tauc's form, (1 − cut/E)², which is scaled to meet the spectrum there, so that ε₂ falls to zero with no step. That shape is a choice. The cut, and the share of ε₂ that the cap keeps, are the whole glass's. A nearly gapless cell's index can be a fifth from the others'. In plain r²SCAN this cell's gap is 0.92 eV at Γ, but 0.82 eV on the spectrum's mesh, so a gap at Γ overstates its band gap.", "check_against_measurements": {"summary": "Against measurements on chalcogenide films and glasses, this method's mean error, and its root-mean-square error in a change, were: density 3% low and 4% (32 cases, and 1 with no value); Young's modulus 14% low and 20% (32 cases); index 7% high and 11% (18 cases); dielectric constant κ 4% high and 24% (8 cases, and 2 with no value); Tauc gap 22% low and 29% (27 cases). Over amorphous materials of all sorts, they were 1% high and 2% for 50 bond lengths, and 1% high and 13% for 53 coordination numbers. Between like materials the Tauc gap did no better than predicting no change. There were too few cases to judge dielectric constant κ. No formation energy or thermal conductivity was compared. The check didn't have the cap on the spectrum, or our DFT code's relaxation, spectra and levels, so the errors with those are untested.", "properties": {"density": {"bar": "met", "least_change_taken_as_resolved": "10%"}, "Young's modulus": {"bar": "missed, with an error in a change of 20%, against a bar of 13% and 44% for predicting no change", "least_change_taken_as_resolved": "22%"}, "refractive index": {"bar": "missed, with an error in a change of 11%, against a bar of 3.5% and 22% for predicting no change", "least_change_taken_as_resolved": "13%"}, "mean bond length": {"bar": "missed, with an error in a change of 2.7% among films, against a bar of 2% and 22% for predicting no change", "least_change_taken_as_resolved": "4%"}, "mean coordination number": {"bar": "missed, with an error in a change of 13% (15% among films), against a bar of 10% and 69% for predicting no change", "least_change_taken_as_resolved": "17%"}}, "failed": {"Tauc gap, between like materials": "an error in a change of 29%, against a bar of 9% and 24% for predicting no change"}}, "atoms_in_the_cell": {"As": 18, "Sb": 28, "Se": 56}, "density_g_per_cm3": 4.864, "youngs_modulus_gpa": null, "mean_coordination": 2.471, "mean_bond_length_angstrom": 2.565, "formation_energy_ev_per_atom": -0.119, "static_dielectric_constant": 20.213, "refractive_index": 3.126, "tauc_gap_ev": 1.275, "bulk_modulus_gpa": null, "shear_modulus_gpa": null, "electronic_dielectric_constant": 9.26, "hse06_gap_between_levels_at_gamma_ev": 1.286, "failures": [], "structure_from_the_learned_potential": {"cubic_cell_side_angstrom": 14.687, "positions_angstrom": {"As": [[5.056, 12.613, 5.705], [8.503, 5.665, 10.255], [2.149, 5.938, 9.1], [3.661, 8.72, 0.58], [11.537, 7.549, 9.678], [3.352, 1.351, 4.994], [10.793, 13.979, 14.318], [0.706, 9.874, 7.933], [3.797, 8.638, 11.258], [4.312, 7.182, 9.262], [11.909, 6.25, 11.734], [5.841, 11.48, 1.444], [7.676, 7.945, 9.859], [5.039, 5.132, 10.502], [8.306, 8.32, 7.451], [1.979, 10.79, 5.98], [6.777, 4.718, 8.765], [6.071, 9.071, 1.08]], "Sb": [[12.952, 6.832, 3.092], [5.674, 1.542, 7.424], [2.639, 1.816, 11.912], [10.41, 1.202, 2.864], [8.31, 4.676, 0.005], [4.369, 4.533, 0.03], [7.406, 14.29, 3.197], [0.419, 5.429, 14.393], [10.729, 0.195, 10.841], [1.487, 11.054, 10.232], [4.565, 0.009, 14.406], [9.876, 11.778, 9.161], [1.07, 1.591, 8.597], [7.619, 4.79, 3.648], [13.042, 2.089, 14.634], [13.796, 13.322, 2.06], [13.952, 0.44, 5.429], [9.657, 2.429, 6.339], [12.539, 3.278, 9.936], [2.175, 5.138, 3.14], [13.953, 5.99, 6.631], [9.611, 8.904, 3.612], [12.058, 9.116, 6.485], [10.799, 7.233, 14.675], [7.5, 11.861, 14.093], [5.77, 9.412, 5.312], [2.127, 11.621, 1.813], [6.744, 13.986, 10.714]], "Se": [[1.342, 1.153, 3.835], [10.474, 1.741, 14.42], [7.567, 14.597, 0.689], [12.939, 1.845, 2.55], [10.311, 5.76, 8.636], [11.486, 12.427, 11.113], [7.054, 3.144, 1.712], [3.078, 9.42, 2.833], [5.22, 1.838, 12.694], [4.647, 14.101, 3.768], [9.507, 14.391, 8.608], [9.744, 8.943, 10.604], [10.608, 0.248, 5.318], [5.386, 12.773, 12.709], [12.84, 7.961, 13.097], [6.615, 13.769, 7.139], [10.121, 3.764, 4.089], [14.212, 8.43, 5.151], [13.774, 4.69, 4.41], [1.388, 8.68, 11.355], [2.049, 14.606, 13.611], [4.202, 3.228, 3.893], [13.149, 14.283, 13.73], [1.823, 5.649, 6.728], [11.309, 9.21, 1.6], [0.019, 14.116, 7.681], [8.509, 0.433, 12.212], [6.956, 9.292, 13.553], [3.487, 8.974, 6.491], [10.84, 10.79, 4.94], [6.658, 7.08, 6.209], [8.382, 6.543, 1.806], [14.363, 10.865, 1.396], [7.281, 2.403, 9.295], [4.406, 6.167, 2.127], [13.323, 11.058, 7.796], [13.169, 3.229, 7.477], [4.012, 10.661, 9.916], [3.396, 3.861, 9.247], [13.778, 12.707, 4.588], [2.987, 0.23, 9.875], [7.069, 10.404, 7.354], [11.133, 13.179, 1.936], [7.56, 11.694, 3.166], [3.125, 10.927, 14.228], [3.028, 12.844, 6.885], [10.657, 6.899, 4.815], [11.924, 5.162, 1.077], [7.182, 2.354, 5.443], [7.712, 11.57, 10.593], [6.324, 5.773, 13.469], [2.744, 5.785, 13.089], [0.742, 7.149, 1.6], [13.915, 5.342, 10.762], [14.32, 1.507, 10.761], [1.438, 3.512, 1.224]]}}, "structure_relaxed_by_dft": {"cubic_cell_side_angstrom": 14.634, "positions_angstrom": {"As": [[4.959, 12.71, 5.59], [8.385, 5.518, 10.245], [2.148, 6.17, 8.813], [3.794, 8.61, 0.582], [11.502, 7.317, 9.725], [3.552, 1.544, 5.169], [10.618, 14.036, 14.315], [0.673, 9.974, 7.755], [3.655, 8.779, 11.259], [4.343, 7.254, 9.349], [11.986, 6.075, 11.784], [5.986, 11.335, 1.495], [7.624, 7.836, 9.884], [4.867, 5.072, 10.488], [8.31, 8.247, 7.461], [1.986, 10.826, 5.79], [6.632, 4.611, 8.763], [6.201, 8.884, 1.197]], "Sb": [[12.596, 6.89, 3.029], [5.066, 1.443, 7.905], [3.326, 1.907, 11.8], [10.445, 1.189, 2.934], [7.708, 4.355, 14.574], [3.84, 4.639, 14.398], [7.496, 14.218, 3.19], [14.596, 5.611, 14.193], [11.144, 14.474, 10.521], [1.445, 11.253, 10.038], [4.868, 14.414, 14.348], [10.036, 11.278, 9.244], [1.113, 1.614, 8.342], [6.825, 4.16, 3.914], [12.85, 2.243, 14.63], [13.824, 13.321, 1.873], [13.759, 0.422, 5.473], [9.54, 2.408, 6.231], [12.906, 3.093, 10.094], [1.76, 5.565, 2.917], [14.082, 6.275, 6.433], [9.314, 8.883, 3.621], [11.91, 9.12, 6.391], [10.271, 6.952, 0.016], [7.76, 11.585, 14.157], [5.753, 9.473, 5.318], [2.175, 11.49, 1.857], [7.222, 13.757, 10.594]], "Se": [[1.315, 1.937, 4.642], [10.281, 1.857, 0.017], [7.728, 14.429, 0.66], [12.991, 1.815, 2.586], [10.264, 5.554, 8.664], [11.645, 12.022, 11.164], [6.383, 2.916, 1.669], [3.117, 9.241, 2.835], [5.771, 1.663, 12.829], [4.768, 14.151, 3.595], [9.576, 13.82, 8.527], [9.716, 8.601, 10.829], [10.613, 0.176, 5.42], [5.791, 12.58, 12.661], [12.923, 7.808, 13.098], [6.324, 13.83, 7.201], [9.864, 3.633, 3.969], [14.059, 8.52, 4.975], [13.593, 4.812, 4.351], [1.241, 8.892, 11.16], [2.463, 14.587, 13.206], [4.127, 3.689, 4.461], [12.901, 14.463, 13.487], [2.01, 6.064, 6.413], [10.791, 9.07, 1.438], [14.417, 14.085, 7.793], [9.036, 0.424, 11.949], [7.151, 9.049, 13.623], [3.579, 9.271, 6.703], [10.756, 10.736, 4.783], [6.598, 7.105, 6.21], [8.362, 6.128, 1.684], [14.345, 10.824, 1.323], [7.002, 2.311, 9.438], [4.183, 6.142, 1.909], [13.214, 11.118, 7.573], [13.595, 3.167, 7.617], [3.984, 10.843, 9.992], [3.213, 4.006, 8.998], [14.019, 12.739, 4.408], [3.567, 0.219, 9.754], [7.276, 10.413, 7.243], [11.215, 13.078, 1.9], [7.668, 11.618, 3.274], [3.277, 10.963, 14.257], [2.816, 13.028, 6.564], [10.446, 6.862, 4.763], [11.826, 5.1, 1.106], [7.008, 2.126, 5.541], [7.893, 11.269, 10.694], [5.972, 5.916, 13.424], [2.321, 6.105, 12.917], [0.491, 7.362, 1.418], [14.031, 5.315, 10.757], [0.251, 1.53, 10.799], [1.271, 3.698, 1.217]]}}, "structure_as_vasp_had_left_it": {"cubic_cell_side_angstrom": 14.63, "positions_angstrom": {"As": [[4.919, 12.667, 5.603], [8.412, 5.508, 10.199], [2.165, 6.143, 8.856], [3.743, 8.641, 0.589], [11.52, 7.326, 9.694], [3.432, 1.55, 5.128], [10.539, 14.062, 14.253], [0.623, 9.94, 7.792], [3.64, 8.737, 11.296], [4.362, 7.244, 9.372], [11.996, 6.076, 11.755], [5.949, 11.361, 1.475], [7.64, 7.83, 9.871], [4.93, 5.058, 10.488], [8.313, 8.276, 7.443], [1.956, 10.786, 5.834], [6.653, 4.616, 8.71], [6.164, 8.911, 1.175]], "Sb": [[12.674, 6.872, 3.04], [5.068, 1.482, 7.807], [3.262, 1.915, 11.746], [10.367, 1.13, 2.902], [7.881, 4.505, 14.542], [4.037, 4.632, 14.571], [7.372, 14.231, 3.236], [0.123, 5.467, 14.323], [11.16, 14.465, 10.477], [1.389, 11.189, 10.1], [4.842, 14.478, 14.318], [10.032, 11.239, 9.243], [1.075, 1.62, 8.308], [7.324, 4.404, 3.786], [12.799, 2.252, 14.624], [13.769, 13.339, 1.849], [13.681, 0.354, 5.486], [9.405, 2.28, 6.297], [12.903, 3.1, 10.16], [1.873, 5.401, 3.078], [14.059, 6.238, 6.486], [9.35, 8.918, 3.538], [11.865, 9.1, 6.38], [10.484, 7.027, 14.587], [7.733, 11.631, 14.144], [5.722, 9.486, 5.318], [2.134, 11.575, 1.73], [7.229, 13.754, 10.53]], "Se": [[1.15, 1.916, 4.705], [10.231, 1.877, 14.606], [7.661, 14.455, 0.691], [12.903, 1.815, 2.595], [10.289, 5.566, 8.614], [11.633, 12.015, 11.165], [6.654, 3.021, 1.673], [3.074, 9.374, 2.819], [5.72, 1.752, 12.818], [4.65, 14.068, 3.597], [9.578, 13.782, 8.492], [9.73, 8.58, 10.836], [10.483, 0.085, 5.361], [5.778, 12.643, 12.635], [12.789, 7.844, 13.124], [6.329, 13.858, 7.124], [9.942, 3.658, 4.101], [14.059, 8.487, 5.008], [13.573, 4.774, 4.403], [1.22, 8.8, 11.18], [2.44, 14.553, 13.141], [4.102, 3.529, 4.214], [12.837, 14.456, 13.455], [1.994, 5.978, 6.455], [10.956, 9.12, 1.443], [14.398, 14.057, 7.816], [9.041, 0.446, 11.891], [7.111, 9.103, 13.593], [3.549, 9.2, 6.699], [10.755, 10.757, 4.778], [6.603, 7.119, 6.206], [8.422, 6.223, 1.74], [14.302, 10.86, 1.216], [7.02, 2.302, 9.358], [4.216, 6.204, 2.062], [13.182, 11.117, 7.562], [13.506, 3.146, 7.657], [3.937, 10.8, 10.022], [3.244, 3.988, 9.035], [14.028, 12.695, 4.367], [3.57, 0.247, 9.687], [7.258, 10.435, 7.24], [11.132, 13.123, 1.898], [7.617, 11.625, 3.266], [3.26, 10.924, 14.162], [2.807, 12.968, 6.641], [10.433, 6.918, 4.762], [11.837, 5.073, 1.13], [6.949, 2.261, 5.42], [7.884, 11.262, 10.698], [6.013, 5.975, 13.469], [2.43, 5.954, 13.015], [0.557, 7.261, 1.537], [14.081, 5.312, 10.826], [0.244, 1.498, 10.791], [1.299, 3.604, 1.278]]}}, "notes_on_the_results": {"why_null": "Values of youngs_modulus_gpa, bulk_modulus_gpa and shear_modulus_gpa that aren't known to be sound are left out."}, "run_times": ["melt and quench on a learned NEP in LAMMPS, and an anneal on PET-MAD-S 1.6, 6 runs (98 to 102 atoms): 990 to 1,109 s each on 4 vCPUs (AMD EPYC).", "r²SCAN+rVV10 relaxation in our DFT code, 6 runs (98 to 102 atoms): 72 to 207 s each on 8 vCPUs (AMD EPYC).", "r²SCAN optical spectrum and HSE06 levels in our DFT code, 6 runs (98 to 102 atoms): 114 to 248 s each on 16 vCPUs (AMD EPYC, Intel Xeon)."]}